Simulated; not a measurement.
{"formula": "PbHS", "space_group": "P2_1/c", "property": "refractive index and optical absorption", "method": {"name": "r²SCAN+rVV10 by independent particles, moved to HSE06's gap, without excitons, local fields, phonons or spin–orbit coupling", "program": "dft", "known_error": "In our tests on 54 crystals with direct gaps over 1.2 eV, it missed the refractive index measured below the gap by 3% on average, while Abbe numbers were about a quarter too high, and absorption near the edge was often only half the measured."}, "notes": ["Local fields would lower the index and the absorption most for light polarised perpendicular to its layers. In our tests on four layered semiconductors, that index less the one within the layers was 0.2 to 0.6 too high, so a large birefringence may be half the real one, and a small one many times too small or of the wrong sign. If p, d or f levels of Pb form a band edge, spin–orbit coupling mixes them, which can shrink the spread between polarisations.", "The onsets share the error of HSE06's gap. In our tests on 56 compounds of Tl, Pb or Bi, HSE06 without spin–orbit coupling missed the measured gap by 0.5 eV on average, and was usually too wide.", "Coordinates of k are in the reciprocal axes of the conventional cell.", "The remaining notes are on the crystal's structure and ground state.", "The gap in r²SCAN+rVV10 is typically 20 to 30% too narrow, by our tests.", "With spin–orbit coupling a gap in r²SCAN+rVV10 is usually too narrow, so it needn't be nearer the real one than the gap without."], "caution": "Some of these results are doubtful; see the notes after them.", "structure": {"cell": {"a": 8.437, "b": 4.171, "c": 8.358, "beta": 104.63}, "sites": [["Pb", "4e", 0.1813, 0.2508, 0.1711], ["H", "4e", 0.4611, 0.5484, 0.9907], ["S", "4e", 0.1442, 0.7489, 0.4118]], "relaxed_in": "r²SCAN+rVV10", "starting_structure": "a calculated one from the Alexandria database"}, "values": {"refractive_index_at_long_wavelengths": 2.76, "electronic_permittivity": 7.63, "refractive_index_at_589_nm": 3.2, "refractive_index_at_589_nm_by_polarisation": {"perpendicular to the bc plane": 2.54, "along c": 3.48, "along b": 3.49}, "birefringence_at_long_wavelengths": 0.556, "birefringence_at_589_nm": 0.946, "abbe_number": null, "onset_of_direct_absorption_at_1_per_μm_eV": 2.42, "onset_above_band_gap_eV": 0.03, "onset_of_direct_absorption_at_10_per_μm_eV": 2.81, "direct_absorption_at_589_nm_per_μm": 0, "efficiency_of_an_ideal_solar_cell_0.5_μm_thick_by_direct_absorption_percent": 13.8}, "ground_state": {"method": "r²SCAN+rVV10", "program": "dft", "energy_above_hull_meV_per_atom": 63, "magnetic_order": "none"}, "notes_on_the_results": {"notes": ["Every transition is moved up by 0.32 eV, which makes the least direct gap 2.42 eV, as in HSE06. The band gap in HSE06 is 2.39 eV, and without phonons nothing is absorbed between the two.", "The transition across r²SCAN+rVV10's least direct gap, at a point near k = (0.44, 0.41, 0), is allowed: its Kane energy 2|p|²/m is 2.64 eV, as a mean over polarisations.", "Some polarisation reaches 1 per μm at 2.42 eV, and at 2.91 eV all of them do, a spread of 0.49 eV. The first polarisation lies along b and the last perpendicular to the bc plane, 90° apart.", "Up to 9 eV, the mean ε₂, smoothed by 0.1 eV, has peaks of 15 at 3.2 eV, 15 at 3.9 eV and 9.6 at 5.9 eV.", "The mean index rises by 0.5473 from 656 to 486 nm, for an Abbe number of 4.0, which doesn't count, since the crystal absorbs at or near those wavelengths.", "Sunlight (AM1.5G) offers 7.7 mA/cm² above the band gap of 2.39 eV, of which a film 500 nm thick on a mirror, with no reflection at its front, absorbs 7.2. With only the radiative loss of a perfect absorber with that gap, a film's efficiency would be 13.8%.", "Spin–orbit coupling, which is left out, narrows the least direct gap by 0.43 eV, and may move the onsets by as much. The absorption at 589 nm could then be much stronger. A solar cell's efficiency could be far from this one."]}, "run_times": {"this_property": ["HSE06 single point with band energies (12 atoms, 48 k-points, bands at 9 k-points): 39 s on 16 vCPUs (Intel Xeon).", "r²SCAN+rVV10 single point with independent-particle optics (12 atoms, 72 k-points, 36-point k-mesh for the optics, 95 bands, k·p interpolation between the k-points): 1.8 min on 4 vCPUs (Intel Xeon).", "r²SCAN+rVV10 single point with independent-particle optics (12 atoms, 72 k-points, 1 k-point for the optics, 21 empty bands): 26 s on 4 vCPUs (Intel Xeon).", "Together these used 19 vCPU-minutes."]}}